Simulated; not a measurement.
{"material": "amorphous SiO₂/largely crystalline HfO₂ with an oxide layer of 75% Lu and 25% Al", "family": "dipole layers between amorphous silica and largely crystalline hafnia", "design": {"dopant": "Al", "codopant": "Lu", "share": 75}, "added_cations_1e14_per_cm2": {"Al": 1.81, "Lu": 5.44}, "method": "Learned potentials made this structure. NEP89 quenched the two films, and PET-MAD relaxed them, and then, with every mass set to 25 u, melted the middle of the stack at 5000 K, held it at 3200 K for 4.5 ps, cooled it to 1400 K in 9 ps and then to 100 K, and relaxed it. r²SCAN at 500 eV (PAW, Γ point, dipole correction) then relaxed it for up to 12 steps, towards 0.12 eV/Å. Atoms tagged 0 stayed where the potentials put them, and those tagged 2 moved as one body. The undoped stacks' and crystalline oxides' values were calculated beforehand in the DFT code, with the same PAW files. A threshold shift is the vacuum step of a blank, which is the same stack with a layer of HfO₂, less this stack's.", "check_against_measurements": "This method missed its check: for six elements, differences between mean shifts were 0.32 V off, where 0.25 was allowed and predicting no change gives 0.44. That supports a large change's direction, and not its size. The other quantities are unchecked. Measured with Al alone, in other stacks: +40 mV for each 10¹⁴/cm² (Suarez-Segovia et al., IEEE Electron Device Letters), and +0.12 V for 0.56 nm of its oxide (Zheng et al., IEEE Transactions on Electron Devices, 2022). No measured shift was compared for Lu.", "limits": "There is no silicon channel, gate metal or fixed charge, and the layer was put at the interface by hand. The potentials have no explicit long-range electrostatics. PET-MAD's energies favour large dipoles more than r²SCAN's do, so it probably exaggerates differences between layers. The slab's free faces can set its gap. The melt's height is fixed by an assumed volume for each oxide, which the added thickness mostly repeats.", "note": "This is one small glass. Its step scatters from glass to glass by 0.6 to 1.2 V, depending on the layer, so only the mean of many is a prediction. A state's shares are as the DFT code divides it among the atoms, and another division would give other shares.", "zero_of_the_shifts": "The blank only adds HfO₂ to HfO₂, which should shift nothing, yet its vacuum step lies 0.26 ± 0.05 V from that of the stack with no layer, for an unknown cause. So the zero of these shifts is unsure by about that much, and those from the blank were mostly more negative than the measured ones. This layer's mean shift is negative from the blank and positive from the stack with no layer, so the calculation doesn't show which way it moves a threshold.", "threshold_shift_of_all_cells_V": {"mean": -0.116, "standard_error": 0.075, "cells": 128, "mean_from_the_stack_with_no_layer": 0.149}, "r2SCAN": {"vacuum_step_hafnia_less_silica_eV": -0.893, "slab_gap_eV": 4.501, "highest_filled_state_shares": {"O": 0.95, "Si": 0.0, "Hf": 0.03, "Al": 0.01, "Lu": 0.01}, "lowest_empty_state_shares": {"O": 0.41, "Si": 0.0, "Hf": 0.59, "Al": 0.0, "Lu": 0.0}, "threshold_shift_V": -0.936, "largest_force_left_eV_per_angstrom": 0.141, "dopants": {"Al": {"effective_coordination_number": 4.33, "oxygen_bond_angstrom": 1.845, "share_of_its_oxygens_on_Si": 0.12, "share_of_its_oxygens_on_Hf": 1.0}, "Lu": {"effective_coordination_number": 5.11, "oxygen_bond_angstrom": 2.203, "share_of_its_oxygens_on_Si": 0.59, "share_of_its_oxygens_on_Hf": 0.59}}, "Si_O_Si_bridges": 40, "oxygens_on_one_Si": 16, "O_O_bonds": 0}, "structure_from_the_learned_potentials": {"cell_angstrom": [10.5, 10.5, 29.0], "elements": "O O Si O O Si O O O O Si Si O Si O O Si Si Si O Si O O O Si Si O O O O Si Si O O O O Si O O O O O Si O Si Si O Si O O O O Si O O O O O O O O Si O Si Si Si O O Si O O O O O Hf O O O O O O Hf Hf Hf Hf O Hf Hf O O O O O O O Hf O Hf O O O O O O Hf O Hf Hf O O Hf O Hf O O O O O Hf Hf Hf O O Hf O O O Hf O O O Hf Hf O O Hf O O O O Hf Hf O O O O Al O O O O O Lu Lu Lu O O Lu O O Lu O Al Lu", "tags": "10011100110111100111001010010100011010000001010000110001011001111111010121122121211112211111222221211221122211222122111111112222111221221211222211111111111111111111", "positions_angstrom": [[2.847, 7.467, 10.199], [4.109, 6.675, 7.47], [1.584, 4.051, 7.994], [0.337, 6.696, 9.877], [7.735, 6.184, 10.69], [6.397, 3.854, 15.271], [2.352, 7.379, 5.717], [8.678, 5.124, 7.611], [3.161, 5.124, 11.553], [8.852, 3.55, 9.757], [1.629, 8.667, 6.438], [9.171, 2.609, 11.088], [2.382, 0.97, 9.886], [1.375, 7.877, 9.571], [7.881, 1.548, 11.391], [1.655, 8.47, 8.064], [7.398, 9.168, 8.527], [0.451, 9.564, 11.904], [6.401, 9.776, 13.986], [5.101, 0.297, 13.705], [3.836, 0.393, 6.296], [2.869, 3.189, 7.526], [7.946, 3.333, 15.083], [0.127, 3.354, 7.83], [10.304, 7.517, 14.104], [7.943, 5.652, 6.247], [7.91, 9.407, 5.427], [1.427, 0.295, 12.31], [6.96, 10.434, 7.607], [9.444, 10.09, 12.021], [5.672, 6.67, 7.89], [6.789, 10.482, 5.986], [5.194, 10.15, 5.745], [0.816, 9.169, 10.4], [4.007, 2.978, 9.911], [5.534, 3.272, 6.652], [1.512, 1.43, 11.166], [0.074, 8.82, 5.95], [6.182, 8.06, 8.586], [6.534, 6.389, 6.559], [7.602, 4.289, 5.374], [2.514, 9.981, 6.044], [3.943, 3.288, 6.296], [5.082, 0.832, 10.451], [9.007, 8.393, 6.153], [7.997, 10.342, 11.419], [3.984, 0.674, 7.901], [2.973, 6.073, 6.464], [8.116, 2.613, 7.277], [3.692, 1.853, 5.542], [6.453, 5.482, 15.579], [1.7, 4.225, 9.605], [9.042, 3.619, 8.125], [3.614, 4.779, 5.642], [7.008, 1.477, 5.341], [6.348, 8.244, 14.613], [8.846, 6.849, 5.6], [1.075, 7.146, 15.05], [9.439, 3.663, 12.261], [8.65, 8.45, 7.751], [5.913, 5.393, 8.858], [3.931, 1.295, 9.446], [2.21, 2.768, 11.775], [2.829, 3.804, 10.673], [3.677, 6.715, 11.359], [6.299, 5.506, 10.48], [10.484, 1.756, 10.686], [6.178, 4.082, 11.229], [7.038, 2.917, 6.111], [7.839, 9.721, 9.962], [1.665, 5.462, 7.216], [9.811, 6.147, 13.334], [0.448, 5.986, 23.652], [9.11, 4.15, 18.518], [2.835, 4.168, 19.507], [8.088, 7.727, 21.643], [5.368, 0.732, 21.838], [7.284, 0.247, 14.958], [8.132, 2.475, 23.598], [3.491, 5.731, 15.579], [0.442, 2.486, 23.657], [4.761, 1.158, 15.515], [2.752, 7.842, 19.488], [0.105, 9.454, 18.489], [2.368, 6.043, 14.075], [0.441, 9.489, 23.659], [6.84, 4.227, 23.225], [7.739, 7.53, 19.512], [9.272, 9.551, 19.953], [1.542, 2.532, 19.681], [6.739, 2.702, 19.315], [6.943, 5.745, 19.51], [8.088, 4.224, 21.64], [8.132, 9.472, 23.604], [5.367, 4.232, 21.835], [1.59, 7.737, 23.23], [0.117, 0.734, 21.841], [2.671, 0.784, 19.5], [2.838, 7.743, 21.643], [4.088, 2.51, 20.034], [0.09, 2.966, 16.384], [8.088, 0.724, 21.645], [5.367, 7.735, 21.837], [6.731, 9.343, 19.658], [5.274, 9.601, 18.18], [0.115, 7.736, 21.843], [4.252, 2.482, 22.124], [6.838, 7.727, 23.228], [1.454, 4.326, 14.332], [3.064, 1.93, 15.506], [1.588, 0.737, 23.233], [8.137, 5.971, 23.598], [9.503, 2.481, 22.127], [3.878, 8.015, 17.882], [5.691, 2.48, 23.652], [2.883, 9.488, 23.603], [1.523, 9.522, 19.882], [1.302, 4.652, 18.175], [10.164, 5.92, 18.107], [7.851, 7.184, 16.014], [10.477, 2.51, 18.378], [9.256, 2.206, 20.05], [3.904, 3.766, 17.878], [7.862, 0.699, 19.513], [2.839, 4.235, 21.639], [2.888, 5.987, 23.593], [2.886, 2.49, 23.601], [9.505, 5.981, 22.126], [9.248, 0.774, 17.925], [3.385, 7.263, 12.841], [1.046, 7.562, 18.354], [9.501, 9.484, 22.13], [6.837, 0.727, 23.23], [4.736, 9.733, 16.154], [5.695, 5.98, 23.649], [4.255, 5.984, 22.121], [6.459, 7.825, 17.374], [0.117, 4.232, 21.841], [3.543, 6.013, 19.961], [4.025, 9.554, 19.927], [1.593, 4.234, 23.228], [4.251, 9.484, 22.128], [5.69, 9.48, 23.656], [2.838, 0.741, 21.646], [5.968, 2.751, 16.558], [9.128, 8.256, 14.9], [5.153, 2.549, 18.419], [9.472, 6.318, 19.965], [0.549, 8.341, 12.916], [8.977, 7.776, 17.807], [5.502, 3.103, 14.118], [1.216, 0.632, 18.035], [9.828, 4.252, 14.635], [9.582, 5.664, 11.18], [5.691, 2.235, 11.981], [9.302, 5.748, 16.212], [5.228, 6.624, 11.032], [7.976, 1.54, 16.342], [6.717, 0.553, 17.793], [4.224, 0.977, 18.076], [2.328, 3.695, 16.213], [6.958, 9.726, 12.447], [7.741, 4.158, 19.725], [4.768, 7.462, 16.003]]}, "structure_after_r2SCAN": {"cell_angstrom": [10.5, 10.5, 29.0], "elements": "O O Si O O Si O O O O Si Si O Si O O Si Si Si O Si O O O Si Si O O O O Si Si O O O O Si O O O O O Si O Si Si O Si O O O O Si O O O O O O O O Si O Si Si Si O O Si O O O O O Hf O O O O O O Hf Hf Hf Hf O Hf Hf O O O O O O O Hf O Hf O O O O O O Hf O Hf Hf O O Hf O Hf O O O O O Hf Hf Hf O O Hf O O O Hf O O O Hf Hf O O Hf O O O O Hf Hf O O O O Al O O O O O Lu Lu Lu O O Lu O O Lu O Al Lu", "tags": "10011100110111100111001010010100011010000001010000110001011001111111010121122121211112211111222221211221122211222122111111112222111221221211222211111111111111111111", "positions_angstrom": [[2.785, 7.484, 10.34], [4.109, 6.675, 7.47], [1.584, 4.051, 7.994], [0.351, 6.654, 9.732], [7.708, 6.234, 10.65], [5.892, 3.743, 14.806], [2.352, 7.379, 5.717], [8.678, 5.124, 7.611], [2.971, 5.125, 11.63], [8.792, 3.512, 9.719], [1.629, 8.667, 6.438], [9.069, 2.485, 10.995], [2.308, 0.964, 9.824], [1.363, 7.874, 9.568], [7.822, 1.438, 11.322], [1.655, 8.47, 8.064], [7.398, 9.168, 8.527], [0.405, 9.525, 11.909], [6.33, 9.644, 13.685], [5.16, 0.321, 13.463], [3.836, 0.393, 6.296], [2.869, 3.189, 7.526], [7.398, 3.184, 14.433], [0.127, 3.354, 7.83], [10.184, 7.392, 13.906], [7.943, 5.652, 6.247], [7.91, 9.407, 5.427], [1.369, 0.278, 12.255], [6.96, 10.434, 7.607], [9.385, 10.014, 12.091], [5.672, 6.67, 7.89], [6.789, 10.482, 5.986], [5.194, 10.15, 5.745], [0.716, 9.124, 10.392], [3.957, 2.94, 10.032], [5.534, 3.272, 6.652], [1.402, 1.385, 11.093], [0.074, 8.82, 5.95], [6.182, 8.06, 8.586], [6.534, 6.389, 6.559], [7.602, 4.289, 5.374], [2.514, 9.981, 6.044], [3.943, 3.288, 6.296], [5.019, 0.738, 10.388], [9.007, 8.393, 6.153], [7.99, 10.247, 11.366], [3.984, 0.674, 7.901], [2.973, 6.073, 6.464], [8.116, 2.613, 7.277], [3.692, 1.853, 5.542], [5.985, 5.365, 15.134], [1.689, 4.244, 9.595], [9.042, 3.619, 8.125], [3.614, 4.779, 5.642], [7.008, 1.477, 5.341], [6.121, 8.095, 14.225], [8.846, 6.849, 5.6], [0.811, 6.892, 14.961], [9.327, 3.559, 12.127], [8.65, 8.45, 7.751], [5.913, 5.393, 8.858], [3.869, 1.255, 9.438], [2.008, 2.749, 11.724], [2.737, 3.781, 10.721], [3.634, 6.7, 11.473], [6.299, 5.484, 10.476], [10.374, 1.641, 10.567], [6.272, 4.037, 11.159], [7.038, 2.917, 6.111], [8.003, 9.723, 9.874], [1.665, 5.462, 7.216], [9.976, 6.048, 12.965], [0.029, 5.763, 23.077], [8.699, 3.934, 17.989], [2.425, 3.935, 18.944], [7.669, 7.504, 21.068], [4.949, 0.509, 21.263], [7.435, -0.077, 14.562], [7.714, 2.252, 23.023], [3.063, 5.342, 15.18], [0.024, 2.263, 23.082], [4.3, 0.92, 15.229], [2.367, 7.609, 18.897], [-0.298, 9.231, 17.94], [1.93, 5.768, 13.728], [0.022, 9.266, 23.083], [6.421, 4.004, 22.65], [7.329, 7.318, 18.962], [8.873, 9.307, 19.398], [1.155, 2.295, 19.152], [6.353, 2.484, 18.774], [6.527, 5.534, 18.947], [7.669, 4.001, 21.065], [7.714, 9.249, 23.028], [4.948, 4.009, 21.26], [1.171, 7.514, 22.654], [-0.301, 0.511, 21.266], [2.278, 0.55, 18.92], [2.419, 7.52, 21.067], [3.695, 2.278, 19.462], [-0.603, 2.592, 15.848], [7.669, 0.5, 21.07], [4.948, 7.512, 21.262], [6.33, 9.144, 19.134], [4.908, 9.312, 17.623], [-0.303, 7.513, 21.267], [3.833, 2.259, 21.549], [6.42, 7.504, 22.653], [1.035, 4.052, 13.983], [2.58, 1.577, 14.984], [1.169, 0.514, 22.657], [7.718, 5.748, 23.023], [9.084, 2.258, 21.552], [3.478, 7.754, 17.285], [5.272, 2.257, 23.077], [2.465, 9.265, 23.028], [1.138, 9.308, 19.298], [0.86, 4.322, 17.583], [9.772, 5.703, 17.565], [7.456, 7.041, 15.551], [10.057, 2.274, 17.891], [8.846, 1.98, 19.498], [3.511, 3.514, 17.339], [7.438, 0.46, 18.948], [2.42, 4.012, 21.064], [2.47, 5.764, 23.018], [2.467, 2.267, 23.026], [9.086, 5.758, 21.551], [8.858, 0.522, 17.436], [3.384, 7.144, 13.016], [0.641, 7.296, 17.872], [9.082, 9.26, 21.554], [6.418, 0.504, 22.654], [4.343, 9.462, 15.604], [5.276, 5.757, 23.074], [3.837, 5.76, 21.546], [6.07, 7.642, 16.919], [-0.302, 4.008, 21.266], [3.124, 5.778, 19.386], [3.632, 9.329, 19.335], [1.174, 4.011, 22.652], [3.832, 9.261, 21.553], [5.271, 9.257, 23.081], [2.42, 0.518, 21.071], [5.579, 2.58, 16.061], [8.855, 8.023, 14.484], [4.779, 2.337, 17.897], [9.056, 6.084, 19.406], [0.61, 8.334, 12.942], [8.606, 7.579, 17.287], [4.864, 3.157, 13.699], [0.831, 0.432, 17.474], [9.405, 4.024, 14.272], [9.558, 5.531, 10.909], [5.602, 2.194, 11.866], [8.84, 5.53, 15.722], [5.154, 6.5, 11.086], [7.7, 1.457, 15.837], [6.309, 0.343, 17.208], [3.846, 0.77, 17.47], [1.957, 3.383, 15.734], [6.824, 9.509, 12.136], [7.329, 3.961, 19.172], [4.343, 7.193, 15.34]]}, "run_times": ["melt and quench of 2 cells with the learned potential PET-MAD, 64 runs (164 atoms): 2,341 to 5,345 s each on 4 vCPUs (AMD EPYC, Intel Xeon).", "r²SCAN relaxation, 128 runs (164 atoms): 129 to 1,800 s each on 16 vCPUs (AMD EPYC, Intel Xeon).", "HSE06 single point, 4 runs (164 atoms): 453 to 1,175 s each on 16 vCPUs (AMD EPYC, Intel Xeon)."]}